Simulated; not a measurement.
{"material": "YTe on AlGaN₂(0001)", "family": "contacts to nitride semiconductors", "design": {"semiconductor": "AlGaN2", "face": "(0001)", "contact": "YTe"}, "name": "YTe on AlGaN₂(0001)", "semiconductor": "AlGaN2", "semiconductor_face": "(0001)", "contact": "YTe", "contact_structure": "relaxed from COD 9008769", "contact_space_group": "Fm-3m", "spin": "none, so any magnetic order is left out", "terminating_element": null, "segregated_element": null, "method": "Periodic cells of alternating semiconductor and contact, each with two interfaces and its own orientation of the contact, which takes the strain. The learned potential PET-MAD chose each cell's endings and arrangement. Our DFT code then relaxed all but the semiconductor's middle in r²SCAN (PAW, 480 eV). A barrier joins r²SCAN's Fermi level to the bulk's HSE06 band edges through the electrostatic potential in that middle, with spin–orbit coupling in the valence edge. It is the named face's, and the interface energy is the mean of that face's and the opposite one's. The interface energy is against the bulk semiconductor and the strained contact, whose strain energy is the learned potential's, at the chemical potentials given, which are in the middle of any range that is left free, and against the pure element for any added atoms. That with no reservoir has each cell at the potentials that favour it least, of those that the two crystals allow with the difference between the two mixed elements held as given. A relaxation has settled once its forces are under 0.12 eV/Å and the next step promises under 0.03 eV, or once they are under 0.35 eV/Å and two steps have gained under 0.03 eV.", "check_against_measurements": {"summary": "This method failed its comparison with measurements on such contacts. Against published electron barriers of 13 contacts on GaN and AlN, it was 1.16 eV off (root mean square), though studies of n-type and p-type layers differ by more than that among themselves. Within one study, the difference between two contacts was 1.00 eV off, which is worse than the 0.42 eV of predicting none. AlGaN₂, BN, most compounds and interface energies are unchecked. That comparison came before the search was made to favour stoichiometric faces, and a rerun of most of its cases was still worse than predicting none. The calculated gaps of GaN and AlN are 3.15 and 5.61 eV, against a measured 3.43 (Liu et al., MRS Proceedings) and 6.02 (Physical Review B 82, 075208, 2010). So these values are this method's, and aren't known to be a real contact's.", "properties": {}}, "notes": ["across this face the ordered alloy is a stack of pure planes, and each face is tried with only three of its four endings, so which parent compound's layer the contact meets, and a surplus of up to a plane, needn't be a preference", "on this polar face the barrier is rough, as the potential's slope in the semiconductor's middle is followed in a straight line to the face", "every interface is clean and at 0 K; the search lets the outer 3 to 4 Å of each crystal mix, which for a reactive metal can take up most or all of the contact, as that may be only 11 Å thick", "the search is short and can miss the lowest arrangement, and the barriers have no image lowering or band bending", "the k-mesh is shifted to leave out the zone's centre, so states at a band's very edge aren't sampled; a negative barrier means that the Fermi level lies in the band, and its size is rough", "VASP supplied the band edges' small steps from the k-mesh to the true extrema, and the spin–orbit shift", "the two mixed elements' chemical potentials differ as the energies of formation of AlN and GaN do, or as nearly as the contact allows", "in choosing the cells, any more or less N than a stoichiometric face has was priced at whichever end of the semiconductor's range of chemical potentials favours it least", "AlGaN₂ is an ordered crystal, which stands for the alloy with equal parts", "the search could add or remove outer atoms, so the element that meets the contact needn't be the one that usually ends this face"], "electron_barrier_eV": 2.19, "hole_barrier_eV": 2.0, "hse06_band_gap_eV": 4.18, "interface_energy_J_per_m2": 0.17, "interface_energy_with_no_reservoir_J_per_m2": 1.34, "values_are": "means over the cells", "cells_without_a_result": 0, "barrier_standard_error_eV": 0.19, "barrier_standard_error_is": "from the 0.27 eV by which such a contact's cells usually scatter", "chemical_potentials_against_the_elements_eV": {"Al": -2.6, "Ga": -0.65, "N": -0.65, "Y": -1.54, "Te": -1.54}, "cells": [{"contact_face": "(111)", "contact_strains_percent": [-4.5, -4.5], "area_angstrom2": 60.0, "formula": "Al28Ga31N63Te12Y16", "electron_barrier_eV": 2.28, "hole_barrier_eV": 1.91, "interface_energy_J_per_m2": 0.18, "rough_electron_barrier_at_the_opposite_face_eV": 0.72, "k_mesh": [4, 4, 1], "largest_force_eV_per_angstrom": 0.036, "relaxation_settled": true, "thickest_mixed_layer_angstrom": 0.5, "contact_atoms": 28, "contact_atoms_over_3.6_angstrom_from_the_semiconductors": 20, "structure_from_the_learned_potential": {"lattice_angstrom": [[-1.573, 8.172, 0.0], [-6.291, -5.448, 0.0], [1.615, 1.825, 36.461]], "species": ["Te", "Te", "Te", "Te", "Y", "Y", "Y", "N", "N", "N", "N", "N", "N", "N", "Y", "Ga", "Ga", "Ga", "Ga", "Ga", "Ga", "N", "N", "N", "N", "N", "N", "N", "Al", "Al", "Al", "Al", "Al", "Al", "Al", "N", "N", "N", "N", "N", "N", "N", "Ga", "Ga", "Ga", "Ga", "Ga", "Ga", "Ga", "N", "N", "N", "N", "N", "N", "N", "Al", "Al", "Al", "Al", "Al", "Al", "Al", "N", "N", "N", "N", "N", "N", "N", "Ga", "Ga", "Ga", "Ga", "Ga", "Ga", "Ga", "N", "N", "N", "N", "N", "N", "N", "Al", "Al", "Al", "Al", "Al", "Al", "Al", "N", "N", "N", "N", "N", "N", "N", "Ga", "Ga", "Ga", "Ga", "Ga", "Ga", "Ga", "Al", "Al", "Al", "N", "N", "N", "N", "N", "N", "N", "Al", "Al", "Al", "Al", "Ga", "Ga", "Ga", "N", "N", "N", "Ga", "N", "N", "N", "N", "Y", "Y", "Y", "Y", "Te", "Te", "Te", "Te", "Y", "Y", "Y", "Y", "Te", "Te", "Te", "Te", "Y", "Y", "Y", "Y"], "cartesian_positions_angstrom": [[-7.137, 2.148, -14.432], [-3.044, 0.987, -14.477], [-4.095, 5.099, -14.421], [-6.297, -1.814, -14.051], [-2.706, 3.502, -12.235], [-5.053, 0.598, -12.227], [-4.833, -4.09, -12.224], [-4.721, 2.721, -10.95], [-3.459, 0.127, -10.755], [-7.6, 2.929, -10.745], [-3.101, 5.106, -10.754], [-4.682, -2.7, -10.495], [-1.572, 2.677, -10.502], [-6.333, 0.02, -10.498], [-1.573, -0.914, -10.331], [-3.184, 1.789, -9.856], [-6.296, 1.86, -9.852], [-4.679, 4.516, -9.854], [-4.76, -0.931, -9.788], [-6.293, -3.585, -9.784], [-1.533, 4.512, -9.788], [-1.572, -0.909, -7.969], [-6.279, 1.835, -7.927], [-4.706, 4.52, -7.928], [-3.167, 1.815, -7.93], [-4.716, -0.914, -7.874], [-6.297, -3.63, -7.872], [-1.568, 4.543, -7.874], [-0.028, -0.012, -7.319], [-3.122, -0.019, -7.319], [-3.141, 5.476, -7.319], [-6.284, 0.008, -7.298], [-4.713, -2.734, -7.298], [-1.584, 2.725, -7.297], [-4.717, 2.723, -7.292], [-4.714, -2.727, -5.43], [-6.291, 0.006, -5.43], [-3.142, 0.004, -5.441], [-4.719, 2.724, -5.429], [-0.001, -0.004, -5.44], [-1.58, 2.722, -5.43], [-3.151, 5.451, -5.441], [-6.292, -3.635, -4.752], [-1.577, 4.543, -4.752], [-4.715, -0.905, -4.753], [-6.295, 1.82, -4.746], [-1.574, -0.907, -4.753], [-3.147, 1.812, -4.746], [-4.715, 4.542, -4.746], [-6.291, -3.632, -2.798], [-1.573, 4.54, -2.798], [-4.718, -0.908, -2.798], [-6.291, 1.816, -2.798], [-1.573, -0.908, -2.798], [-3.145, 1.816, -2.798], [-4.718, 4.54, -2.798], [-4.718, -2.724, -2.226], [-6.291, 0.0, -2.226], [-3.145, 0.0, -2.226], [-4.718, 2.724, -2.226], [0.0, 0.0, -2.226], [-1.573, 2.724, -2.226], [-3.145, 5.448, -2.226], [-4.718, -2.724, -0.334], [-6.291, 0.0, -0.334], [-3.145, 0.0, -0.334], [-4.718, 2.724, -0.334], [0.0, 0.0, -0.334], [-1.573, 2.724, -0.334], [-3.145, 5.448, -0.334], [-6.291, -3.632, 0.334], [-1.573, 4.54, 0.334], [-4.718, -0.908, 0.334], [-6.291, 1.816, 0.334], [-1.573, -0.908, 0.334], [-3.145, 1.816, 0.334], [-4.718, 4.54, 0.334], [-6.291, -3.632, 2.3], [-1.573, 4.54, 2.3], [-4.718, -0.908, 2.3], [-6.291, 1.816, 2.3], [-1.573, -0.908, 2.3], [-3.145, 1.816, 2.3], [-4.718, 4.54, 2.3], [-4.718, -2.724, 2.872], [-6.291, 0.0, 2.872], [-3.145, 0.0, 2.872], [-4.718, 2.724, 2.872], [0.0, 0.0, 2.872], [-1.573, 2.724, 2.872], [-3.145, 5.448, 2.872], [-4.729, -2.727, 4.762], [-6.306, 0.001, 4.784], [-3.146, 0.01, 4.763], [-4.713, 2.713, 4.783], [0.006, 0.013, 4.784], [-1.574, 2.725, 4.761], [-3.139, 5.443, 4.763], [-6.306, -3.611, 5.451], [-1.583, 4.519, 5.45], [-4.714, -0.908, 5.401], [-6.292, 1.817, 5.427], [-1.577, -0.91, 5.401], [-3.123, 1.82, 5.45], [-4.721, 4.545, 5.401], [-3.148, 5.462, 7.942], [-3.156, -0.008, 7.942], [-4.705, -2.728, 7.946], [-6.318, -3.6, 7.425], [-3.105, 1.824, 7.425], [-1.587, 4.499, 7.422], [-6.292, 1.814, 7.461], [-4.711, 4.551, 7.346], [-1.586, -0.905, 7.345], [-4.714, -0.92, 7.347], [-4.653, 2.765, 7.91], [-6.36, -5.41, 7.91], [-6.291, -0.08, 7.911], [-1.573, 2.725, 8.177], [-1.611, -0.892, 10.617], [-4.686, 4.56, 10.621], [-4.714, -0.945, 10.613], [-4.726, 2.777, 9.808], [-0.045, -0.03, 9.808], [-6.245, -0.024, 9.81], [-6.292, 1.815, 9.858], [-1.575, 2.725, 10.172], [-3.171, -0.035, 9.797], [-4.678, -2.729, 9.804], [-3.166, 5.488, 9.797], [-3.307, 1.681, 11.088], [-6.097, -3.703, 11.092], [-1.62, 4.75, 11.091], [-3.14, -1.82, 13.033], [-6.278, 1.845, 14.466], [-5.662, -2.315, 14.544], [-2.355, 0.63, 14.548], [-3.005, 4.477, 14.588], [-1.569, 2.705, 16.561], [-4.756, 0.02, 16.322], [-2.316, 6.889, 16.317], [-5.512, 4.096, 16.315], [-7.076, -0.415, 18.287], [-4.015, 2.3, 18.29], [-6.235, -4.552, 18.404], [-3.103, -1.778, 18.221], [-2.465, 0.513, 20.166], [-5.389, -2.152, 20.172], [-3.154, 4.569, 20.148], [-6.258, 1.69, 20.264]]}, "structure_relaxed_in_r2scan": {"lattice_angstrom": [[-1.573, 8.172, 0.0], [-6.291, -5.448, 0.0], [1.598, 1.886, 36.363]], "species": ["Te", "Te", "Te", "Te", "Y", "Y", "Y", "N", "N", "N", "N", "N", "N", "N", "Y", "Ga", "Ga", "Ga", "Ga", "Ga", "Ga", "N", "N", "N", "N", "N", "N", "N", "Al", "Al", "Al", "Al", "Al", "Al", "Al", "N", "N", "N", "N", "N", "N", "N", "Ga", "Ga", "Ga", "Ga", "Ga", "Ga", "Ga", "N", "N", "N", "N", "N", "N", "N", "Al", "Al", "Al", "Al", "Al", "Al", "Al", "N", "N", "N", "N", "N", "N", "N", "Ga", "Ga", "Ga", "Ga", "Ga", "Ga", "Ga", "N", "N", "N", "N", "N", "N", "N", "Al", "Al", "Al", "Al", "Al", "Al", "Al", "N", "N", "N", "N", "N", "N", "N", "Ga", "Ga", "Ga", "Ga", "Ga", "Ga", "Ga", "Al", "Al", "Al", "N", "N", "N", "N", "N", "N", "N", "Al", "Al", "Al", "Al", "Ga", "Ga", "Ga", "N", "N", "N", "Ga", "N", "N", "N", "N", "Y", "Y", "Y", "Y", "Te", "Te", "Te", "Te", "Y", "Y", "Y", "Y", "Te", "Te", "Te", "Te", "Y", "Y", "Y", "Y"], "cartesian_positions_angstrom": [[-7.104, 2.112, -14.38], [-2.998, 0.972, -14.384], [-4.093, 5.093, -14.335], [-6.293, -1.809, -13.994], [-2.674, 3.489, -12.252], [-5.076, 0.575, -12.261], [-4.852, -4.058, -12.259], [-4.719, 2.725, -10.846], [-3.464, 0.126, -10.732], [-7.599, 2.936, -10.723], [-3.093, 5.11, -10.727], [-4.68, -2.698, -10.468], [-1.57, 2.675, -10.466], [-6.333, 0.024, -10.471], [-1.575, -0.908, -10.383], [-3.192, 1.797, -9.86], [-6.284, 1.865, -9.86], [-4.681, 4.51, -9.864], [-4.763, -0.926, -9.789], [-6.285, -3.585, -9.781], [-1.533, 4.512, -9.785], [-1.573, -0.908, -7.972], [-6.279, 1.837, -7.91], [-4.706, 4.52, -7.912], [-3.17, 1.815, -7.91], [-4.717, -0.913, -7.857], [-6.296, -3.63, -7.852], [-1.568, 4.544, -7.855], [-0.026, -0.014, -7.33], [-3.121, -0.017, -7.33], [-3.144, 5.477, -7.331], [-6.284, 0.011, -7.303], [-4.711, -2.735, -7.304], [-1.586, 2.725, -7.302], [-4.718, 2.724, -7.292], [-4.713, -2.728, -5.421], [-6.29, 0.006, -5.42], [-3.14, 0.002, -5.435], [-4.718, 2.724, -5.416], [-0.001, -0.006, -5.435], [-1.579, 2.721, -5.42], [-3.15, 5.451, -5.436], [-6.291, -3.637, -4.758], [-1.577, 4.543, -4.758], [-4.714, -0.906, -4.758], [-6.295, 1.819, -4.749], [-1.573, -0.908, -4.756], [-3.146, 1.811, -4.749], [-4.713, 4.542, -4.749], [-6.291, -3.632, -2.798], [-1.573, 4.54, -2.798], [-4.718, -0.908, -2.798], [-6.291, 1.816, -2.798], [-1.573, -0.908, -2.798], [-3.145, 1.816, -2.798], [-4.718, 4.54, -2.798], [-4.718, -2.724, -2.226], [-6.291, 0.0, -2.226], [-3.145, 0.0, -2.226], [-4.718, 2.724, -2.226], [0.0, 0.0, -2.226], [-1.573, 2.724, -2.226], [-3.145, 5.448, -2.226], [-4.718, -2.724, -0.334], [-6.291, 0.0, -0.334], [-3.145, 0.0, -0.334], [-4.718, 2.724, -0.334], [0.0, 0.0, -0.334], [-1.573, 2.724, -0.334], [-3.145, 5.448, -0.334], [-6.291, -3.632, 0.334], [-1.573, 4.54, 0.334], [-4.718, -0.908, 0.334], [-6.291, 1.816, 0.334], [-1.573, -0.908, 0.334], [-3.145, 1.816, 0.334], [-4.718, 4.54, 0.334], [-6.291, -3.632, 2.3], [-1.573, 4.54, 2.3], [-4.718, -0.908, 2.3], [-6.291, 1.816, 2.3], [-1.573, -0.908, 2.3], [-3.145, 1.816, 2.3], [-4.718, 4.54, 2.3], [-4.718, -2.724, 2.872], [-6.291, 0.0, 2.872], [-3.145, 0.0, 2.872], [-4.718, 2.724, 2.872], [0.0, 0.0, 2.872], [-1.573, 2.724, 2.872], [-3.145, 5.448, 2.872], [-4.728, -2.729, 4.753], [-6.303, 0.001, 4.768], [-3.144, 0.011, 4.753], [-4.713, 2.712, 4.768], [0.008, 0.01, 4.768], [-1.573, 2.723, 4.751], [-3.136, 5.441, 4.753], [-6.308, -3.617, 5.455], [-1.577, 4.517, 5.455], [-4.716, -0.909, 5.405], [-6.291, 1.816, 5.439], [-1.574, -0.91, 5.405], [-3.124, 1.823, 5.455], [-4.719, 4.541, 5.405], [-3.148, 5.46, 7.943], [-3.156, -0.01, 7.945], [-4.705, -2.73, 7.944], [-6.319, -3.61, 7.417], [-3.111, 1.828, 7.418], [-1.578, 4.504, 7.418], [-6.29, 1.815, 7.44], [-4.71, 4.547, 7.338], [-1.583, -0.906, 7.338], [-4.715, -0.92, 7.338], [-4.663, 2.764, 7.933], [-6.353, -5.422, 7.932], [-6.282, -0.068, 7.932], [-1.572, 2.723, 8.184], [-1.635, -0.908, 10.625], [-4.684, 4.594, 10.63], [-4.688, -0.967, 10.627], [-4.726, 2.788, 9.823], [-0.05, -0.041, 9.822], [-6.229, -0.025, 9.822], [-6.29, 1.816, 9.935], [-1.573, 2.722, 10.196], [-3.167, -0.031, 9.782], [-4.681, -2.73, 9.78], [-3.159, 5.48, 9.78], [-3.314, 1.664, 11.088], [-6.073, -3.703, 11.087], [-1.619, 4.76, 11.084], [-3.135, -1.812, 13.087], [-6.291, 1.828, 14.425], [-5.654, -2.337, 14.554], [-2.358, 0.622, 14.549], [-3.029, 4.47, 14.592], [-1.568, 2.716, 16.562], [-4.778, 0.047, 16.336], [-2.287, 6.894, 16.351], [-5.536, 4.056, 16.34], [-7.083, -0.426, 18.252], [-4.006, 2.307, 18.294], [-6.251, -4.516, 18.404], [-3.105, -1.773, 18.182], [-2.482, 0.517, 20.153], [-5.386, -2.089, 20.124], [-3.118, 4.605, 20.132], [-6.296, 1.689, 20.198]]}}, {"contact_face": "(111)", "contact_strains_percent": [-4.5, -4.5], "area_angstrom2": 60.0, "formula": "Al28Ga31N63Te12Y16", "electron_barrier_eV": 2.09, "hole_barrier_eV": 2.09, "interface_energy_J_per_m2": 0.16, "rough_electron_barrier_at_the_opposite_face_eV": 1.46, "k_mesh": [4, 4, 1], "largest_force_eV_per_angstrom": 0.093, "relaxation_settled": true, "thickest_mixed_layer_angstrom": 0.0, "contact_atoms": 28, "contact_atoms_over_3.6_angstrom_from_the_semiconductors": 20, "structure_from_the_learned_potential": {"lattice_angstrom": [[-1.573, 8.172, 0.0], [-6.291, -5.448, 0.0], [0.007, 1.824, 36.383]], "species": ["Te", "Te", "Te", "Te", "Y", "Y", "Y", "Y", "N", "N", "N", "N", "N", "N", "N", "Ga", "Ga", "Ga", "Ga", "Ga", "Ga", "N", "N", "N", "N", "N", "N", "N", "Al", "Al", "Al", "Al", "Al", "Al", "Al", "N", "N", "N", "N", "N", "N", "N", "Ga", "Ga", "Ga", "Ga", "Ga", "Ga", "Ga", "N", "N", "N", "N", "N", "N", "N", "Al", "Al", "Al", "Al", "Al", "Al", "Al", "N", "N", "N", "N", "N", "N", "N", "Ga", "Ga", "Ga", "Ga", "Ga", "Ga", "Ga", "N", "N", "N", "N", "N", "N", "N", "Al", "Al", "Al", "Al", "Al", "Al", "Al", "N", "N", "N", "N", "N", "N", "N", "Ga", "Ga", "Ga", "Ga", "Ga", "Ga", "Ga", "Al", "Al", "Al", "N", "N", "N", "N", "N", "N", "N", "Al", "Al", "Al", "Al", "Ga", "Ga", "Ga", "Ga", "N", "N", "N", "N", "N", "N", "N", "Y", "Y", "Y", "Y", "Te", "Te", "Te", "Te", "Y", "Y", "Y", "Y", "Te", "Te", "Te", "Te", "Y", "Y", "Y", "Y"], "cartesian_positions_angstrom": [[-1.575, 2.72, -14.528], [-2.291, 6.687, -14.154], [-4.664, 0.123, -14.156], [-5.651, 4.072, -14.149], [-1.909, 0.628, -12.187], [-5.884, -1.969, -12.189], [-3.222, 4.059, -12.186], [-6.291, 1.813, -11.482], [-1.576, 2.721, -10.879], [-0.253, 0.108, -10.791], [-6.262, -0.278, -10.791], [-4.5, 2.885, -10.789], [-3.154, 0.019, -10.493], [-3.127, 5.442, -10.493], [-4.735, -2.742, -10.493], [-6.298, -3.708, -9.825], [-3.209, 1.855, -9.824], [-1.508, 4.572, -9.824], [-4.693, -0.875, -9.791], [-1.556, -0.95, -9.792], [-4.764, 4.543, -9.79], [-3.142, 1.838, -7.92], [-6.312, -3.642, -7.92], [-1.554, 4.526, -7.92], [-4.717, -0.902, -7.886], [-1.567, -0.913, -7.886], [-4.725, 4.536, -7.885], [-6.291, 1.815, -7.869], [-4.776, 2.699, -7.317], [-7.813, 2.686, -7.317], [-6.283, 0.062, -7.317], [-3.137, 0.007, -7.306], [-4.729, -2.722, -7.306], [-3.142, 5.437, -7.306], [-1.573, 2.724, -7.299], [-4.723, -2.727, -5.434], [-6.294, -0.009, -5.425], [-3.147, 0.005, -5.434], [-4.71, 2.727, -5.425], [-0.008, 0.007, -5.425], [-1.574, 2.724, -5.432], [-3.142, 5.447, -5.434], [-6.294, -3.636, -4.75], [-1.568, 4.541, -4.751], [-4.723, -0.907, -4.755], [-6.292, 1.817, -4.77], [-1.571, -0.904, -4.756], [-3.149, 1.82, -4.751], [-4.717, 4.537, -4.755], [-6.291, -3.632, -2.798], [-1.573, 4.54, -2.798], [-4.718, -0.908, -2.798], [-6.291, 1.816, -2.798], [-1.573, -0.908, -2.798], [-3.145, 1.816, -2.798], [-4.718, 4.54, -2.798], [-4.718, -2.724, -2.226], [-6.291, 0.0, -2.226], [-3.145, 0.0, -2.226], [-4.718, 2.724, -2.226], [0.0, 0.0, -2.226], [-1.573, 2.724, -2.226], [-3.145, 5.448, -2.226], [-4.718, -2.724, -0.334], [-6.291, 0.0, -0.334], [-3.145, 0.0, -0.334], [-4.718, 2.724, -0.334], [0.0, 0.0, -0.334], [-1.573, 2.724, -0.334], [-3.145, 5.448, -0.334], [-6.291, -3.632, 0.334], [-1.573, 4.54, 0.334], [-4.718, -0.908, 0.334], [-6.291, 1.816, 0.334], [-1.573, -0.908, 0.334], [-3.145, 1.816, 0.334], [-4.718, 4.54, 0.334], [-6.291, -3.632, 2.3], [-1.573, 4.54, 2.3], [-4.718, -0.908, 2.3], [-6.291, 1.816, 2.3], [-1.573, -0.908, 2.3], [-3.145, 1.816, 2.3], [-4.718, 4.54, 2.3], [-4.718, -2.724, 2.872], [-6.291, 0.0, 2.872], [-3.145, 0.0, 2.872], [-4.718, 2.724, 2.872], [0.0, 0.0, 2.872], [-1.573, 2.724, 2.872], [-3.145, 5.448, 2.872], [-4.72, -2.714, 4.763], [-6.286, -0.009, 4.785], [-3.146, 0.0, 4.761], [-4.711, 2.72, 4.763], [-0.01, -0.004, 4.763], [-1.586, 2.725, 4.785], [-3.14, 5.459, 4.785], [-6.287, -3.634, 5.402], [-1.573, 4.541, 5.427], [-4.696, -0.904, 5.448], [-6.292, 1.823, 5.402], [-1.587, -0.888, 5.449], [-3.155, 1.795, 5.448], [-4.724, 4.538, 5.401], [-4.716, 2.743, 7.944], [-4.734, -2.73, 7.944], [0.014, -0.01, 7.949], [-1.6, -0.876, 7.421], [-3.159, 1.777, 7.421], [-4.678, -0.901, 7.421], [-1.572, 4.539, 7.468], [-4.733, 4.546, 7.345], [-6.279, 1.828, 7.347], [-6.287, -3.649, 7.347], [-3.217, 5.489, 7.908], [-1.57, 2.64, 7.91], [-6.22, 0.044, 7.909], [-3.146, 0.001, 8.171], [-4.771, 4.567, 10.603], [-6.244, 1.847, 10.61], [-6.285, -3.686, 10.609], [-1.573, 4.54, 9.835], [-3.191, 5.42, 9.806], [-1.525, 2.699, 9.811], [-6.295, 0.054, 9.809], [-3.148, 0.001, 10.149], [-4.758, -2.752, 9.801], [-4.727, 2.777, 9.801], [-6.249, -5.467, 9.808], [-3.179, 2.014, 11.095], [-1.396, -0.984, 11.096], [-4.876, -1.028, 11.097], [-6.284, 3.628, 13.068], [-3.778, 4.088, 14.647], [-3.142, 0.001, 14.254], [-6.366, -2.591, 14.633], [-7.149, 1.234, 14.65], [-1.567, 4.535, 16.621], [-4.688, 1.746, 16.331], [-0.856, 0.474, 16.327], [-3.89, -2.211, 16.326], [-3.167, 6.437, 18.383], [-6.285, 3.636, 18.138], [-2.411, 2.213, 18.393], [-5.426, -0.469, 18.392], [-6.235, -2.869, 20.124], [-3.146, -0.001, 20.36], [-6.979, 1.483, 20.122], [-4.08, 4.121, 20.124]]}, "structure_relaxed_in_r2scan": {"lattice_angstrom": [[-1.573, 8.172, 0.0], [-6.291, -5.448, 0.0], [-0.015, 1.793, 36.294]], "species": ["Te", "Te", "Te", "Te", "Y", "Y", "Y", "Y", "N", "N", "N", "N", "N", "N", "N", "Ga", "Ga", "Ga", "Ga", "Ga", "Ga", "N", "N", "N", "N", "N", "N", "N", "Al", "Al", "Al", "Al", "Al", "Al", "Al", "N", "N", "N", "N", "N", "N", "N", "Ga", "Ga", "Ga", "Ga", "Ga", "Ga", "Ga", "N", "N", "N", "N", "N", "N", "N", "Al", "Al", "Al", "Al", "Al", "Al", "Al", "N", "N", "N", "N", "N", "N", "N", "Ga", "Ga", "Ga", "Ga", "Ga", "Ga", "Ga", "N", "N", "N", "N", "N", "N", "N", "Al", "Al", "Al", "Al", "Al", "Al", "Al", "N", "N", "N", "N", "N", "N", "N", "Ga", "Ga", "Ga", "Ga", "Ga", "Ga", "Ga", "Al", "Al", "Al", "N", "N", "N", "N", "N", "N", "N", "Al", "Al", "Al", "Al", "Ga", "Ga", "Ga", "Ga", "N", "N", "N", "N", "N", "N", "N", "Y", "Y", "Y", "Y", "Te", "Te", "Te", "Te", "Y", "Y", "Y", "Y", "Te", "Te", "Te", "Te", "Y", "Y", "Y", "Y"], "cartesian_positions_angstrom": [[-1.571, 2.739, -14.511], [-2.297, 6.668, -14.079], [-4.621, 0.118, -14.11], [-5.663, 4.083, -14.084], [-1.897, 0.634, -12.186], [-5.878, -1.952, -12.195], [-3.234, 4.055, -12.188], [-6.291, 1.816, -11.518], [-1.574, 2.724, -10.82], [-0.236, 0.102, -10.779], [-6.262, -0.255, -10.781], [-4.514, 2.874, -10.775], [-3.146, 0.017, -10.485], [-3.133, 5.436, -10.481], [-4.733, -2.732, -10.486], [-6.297, -3.702, -9.833], [-3.206, 1.855, -9.829], [-1.509, 4.57, -9.833], [-4.694, -0.867, -9.798], [-1.551, -0.952, -9.799], [-4.768, 4.541, -9.796], [-3.143, 1.839, -7.911], [-6.313, -3.641, -7.913], [-1.554, 4.525, -7.913], [-4.72, -0.9, -7.88], [-1.566, -0.911, -7.881], [-4.725, 4.534, -7.879], [-6.291, 1.816, -7.847], [-4.775, 2.698, -7.318], [-7.814, 2.688, -7.32], [-6.285, 0.06, -7.319], [-3.139, 0.009, -7.312], [-4.731, -2.723, -7.312], [-3.141, 5.436, -7.313], [-1.573, 2.724, -7.301], [-4.721, -2.727, -5.43], [-6.294, -0.012, -5.418], [-3.147, 0.003, -5.431], [-4.707, 2.727, -5.417], [-0.009, 0.008, -5.418], [-1.573, 2.724, -5.426], [-3.142, 5.447, -5.431], [-6.292, -3.635, -4.752], [-1.57, 4.54, -4.752], [-4.722, -0.908, -4.757], [-6.291, 1.816, -4.771], [-1.571, -0.905, -4.758], [-3.148, 1.818, -4.752], [-4.716, 4.537, -4.758], [-6.291, -3.632, -2.798], [-1.573, 4.54, -2.798], [-4.718, -0.908, -2.798], [-6.291, 1.816, -2.798], [-1.573, -0.908, -2.798], [-3.145, 1.816, -2.798], [-4.718, 4.54, -2.798], [-4.718, -2.724, -2.226], [-6.291, 0.0, -2.226], [-3.145, 0.0, -2.226], [-4.718, 2.724, -2.226], [0.0, 0.0, -2.226], [-1.573, 2.724, -2.226], [-3.145, 5.448, -2.226], [-4.718, -2.724, -0.334], [-6.291, 0.0, -0.334], [-3.145, 0.0, -0.334], [-4.718, 2.724, -0.334], [0.0, 0.0, -0.334], [-1.573, 2.724, -0.334], [-3.145, 5.448, -0.334], [-6.291, -3.632, 0.334], [-1.573, 4.54, 0.334], [-4.718, -0.908, 0.334], [-6.291, 1.816, 0.334], [-1.573, -0.908, 0.334], [-3.145, 1.816, 0.334], [-4.718, 4.54, 0.334], [-6.291, -3.632, 2.3], [-1.573, 4.54, 2.3], [-4.718, -0.908, 2.3], [-6.291, 1.816, 2.3], [-1.573, -0.908, 2.3], [-3.145, 1.816, 2.3], [-4.718, 4.54, 2.3], [-4.718, -2.724, 2.872], [-6.291, 0.0, 2.872], [-3.145, 0.0, 2.872], [-4.718, 2.724, 2.872], [0.0, 0.0, 2.872], [-1.573, 2.724, 2.872], [-3.145, 5.448, 2.872], [-4.717, -2.714, 4.757], [-6.286, -0.011, 4.774], [-3.144, 0.0, 4.754], [-4.708, 2.719, 4.757], [-0.007, -0.005, 4.757], [-1.583, 2.727, 4.774], [-3.136, 5.456, 4.774], [-6.288, -3.634, 5.405], [-1.572, 4.54, 5.438], [-4.697, -0.902, 5.449], [-6.289, 1.819, 5.405], [-1.587, -0.893, 5.449], [-3.149, 1.796, 5.45], [-4.72, 4.539, 5.405], [-4.714, 2.743, 7.945], [-4.733, -2.732, 7.945], [0.018, -0.011, 7.944], [-1.595, -0.886, 7.414], [-3.15, 1.783, 7.415], [-4.684, -0.898, 7.414], [-1.57, 4.54, 7.457], [-4.73, 4.547, 7.345], [-6.275, 1.825, 7.345], [-6.287, -3.648, 7.344], [-3.21, 5.479, 7.932], [-1.563, 2.65, 7.931], [-6.227, 0.042, 7.931], [-3.143, -0.001, 8.16], [-4.79, 4.56, 10.621], [-6.233, 1.874, 10.618], [-6.263, -3.709, 10.62], [-1.569, 4.54, 9.906], [-3.195, 5.409, 9.83], [-1.505, 2.697, 9.83], [-6.294, 0.067, 9.83], [-3.142, -0.001, 10.139], [-4.758, -2.753, 9.789], [-4.717, 2.776, 9.79], [-6.241, -5.472, 9.789], [-3.176, 2.006, 11.079], [-1.384, -0.971, 11.083], [-4.863, -1.037, 11.082], [-6.278, 3.635, 13.104], [-3.791, 4.083, 14.63], [-3.142, 0.033, 14.262], [-6.325, -2.56, 14.598], [-7.177, 1.264, 14.609], [-1.561, 4.529, 16.563], [-4.709, 1.71, 16.333], [-0.882, 0.483, 16.331], [-3.869, -2.181, 16.347], [-3.129, 6.403, 18.35], [-6.292, 3.647, 18.048], [-2.424, 2.249, 18.356], [-5.475, -0.483, 18.387], [-6.233, -2.933, 20.109], [-3.134, -0.028, 20.261], [-6.959, 1.561, 20.112], [-4.148, 4.126, 20.105]]}}], "notes_on_the_results": {"notes": ["the search could add or remove atoms at the chemical potentials given, as if from a reservoir, and the interface energy includes what that gained; had the two crystals been their only source, with pure elements left over or the alloy's proportions shifted, the same cells would give 1.34 J/m², or less if those elements reacted in turn"]}, "run_times": ["structure search with the learned potential PET-MAD, 2 runs (150 atoms): 619 to 883 s each on 16 vCPUs (AMD EPYC).", "r²SCAN relaxation in our DFT code, 2 runs (150 atoms): 188 to 229 s each on 16 vCPUs (Intel Xeon).", "r²SCAN single point in our DFT code (150 atoms): 834 s on 16 vCPUs (Intel Xeon).", "r²SCAN single point in our DFT code (150 atoms): 163 s on 16 vCPUs (Intel Xeon)."]}